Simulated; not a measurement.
{"formula": "MgIn6Bi", "space_group": "C2/m", "property": "Bader charges", "method": {"name": "r²SCAN, with Bader's analysis of the density", "program": "our DFT code", "known_error": "In our tests on over 100 crystals, our DFT code's and VASP's mean charges of an element differed by 0.01 e in the median, and by about 0.3 e at most, in perchlorates, where our DFT code's match a calculation with all the electrons."}, "notes": ["Sites are numbered by element in the order of the structure's list, and are given only where an element's atoms differ by 0.05 e or more.", "A Bader charge is not an oxidation state: in a salt it's usually smaller, and in an alloy it also counts how the atoms share the space.", "Our own script averages the atoms' charges, and gives any maximum of the density on a bond between two like atoms of a non-metal or metalloid to those atoms.", "Electrons between the atoms, as in an electride, count as an atom's unless the density has a maximum there.", "The values leave out spin–orbit coupling."], "structure": {"cell": {"a": 13.552, "b": 4.976, "c": 8.501, "beta": 126.78}, "sites": [["Mg", "2a", 0, 0, 0], ["In", "4i", 0.1157, 0, 0.4276], ["In", "4i", 0.2528, 0, 0.0975], ["In", "4i", 0.3557, 0, 0.8189], ["Bi", "2d", 0, 0.5, 0.5]], "relaxed_in": "r²SCAN", "starting_structure": "a calculated one from the Alexandria database"}, "values": {"mean_charges_e": {"Mg": 1.44, "In": -0.16, "Bi": -0.49}, "charges_of_unlike_sites_e": {"In1": -0.02, "In2": -0.09, "In3": -0.36}, "mean_basin_volumes_Å3": {"Mg": 7.8, "In": 30.6, "Bi": 38.1}}, "ground_state": {"method": "r²SCAN", "program": "our DFT code", "energy_above_hull_meV_per_atom": 96, "magnetic_order": "none"}, "notes_on_the_results": {"notes": ["The remaining notes are on the crystal's structure and ground state.", "The crystal's relaxation began in space group P-1 with 8 atoms in the primitive cell, and ended within 0.03 Å of the higher symmetry of space group C2/m."]}, "run_times": {"this_property": ["Our DFT code, r²SCAN single point with Bader charges (8 atoms, 432 k-points): 26 s on 16 vCPUs (Intel Xeon)."]}}